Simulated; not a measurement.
{"formula": "Y2InSi", "space_group": "P2_1/m", "property": "optical response and colour of a metal", "method": {"name": "r²SCAN", "program": "dft", "known_error": "In our tests on 21 metals, its reflectance near 633 nm missed the measured one by 4 percentage points in the median, but by 19 to 28 in copper, TiN and AuAl₂, and in an earlier test by 38 in VN."}, "notes": ["The spectrum is that of independent particles, without local fields or spin–orbit coupling. The free electrons' damping isn't calculated, but taken as 0.1 eV. The transitions between bands are smeared by 0.1 eV, and their lifetimes, which would smooth peaks and dips, are left out.", "A reflectance is a flat surface's at normal incidence, and the colour is that of its mirror reflection in daylight. They and ε are means over polarisations. The film is free-standing and has that mean ε, and the sunlight is AM1.5G. The sphere is far smaller than the wavelength, and a value for a range is a mean over photon energy.", "The lowest plasmon is taken as the first energy at which ε₁ rises through zero with an ε₂ under 2, or under 5 if that zero is sharp. The strongest peak of energy loss can lie far higher. Over 8 eV ε₁ often grazes zero, so the plasmon can be many eV wide, and another zero could have counted. Its energy hasn't been tested against measurement."], "structure": {"cell": {"a": 5.982, "b": 4.07, "c": 8.634, "beta": 107.54}, "sites": [["Y", "2e", 0.1899, 0.25, 0.4185], ["Y", "2e", 0.7253, 0.25, 0.9398], ["In", "2e", 0.6248, 0.25, 0.2905], ["Si", "2e", 0.1278, 0.25, 0.7936]], "relaxed_in": "r²SCAN", "starting_structure": "a guess, made by putting other elements into a known structure and scaling its cell"}, "values": {"unscreened_plasma_energy_of_free_electrons_eV": 3.23, "least_unscreened_plasma_energy_over_polarisations_eV": 1.84, "polarisation_of_plasmon_and_onset": "in the direction in which the crystal conducts best", "lowest_plasmon_eV": 13.46, "interband_onset_eV": null, "reflectance_percent": {"450 nm": 43, "550 nm": 42, "633 nm": 41, "650 nm": 41}, "permittivity_at_633_nm": {"ε1": 5.4, "ε2": 12}, "interband_ε2": {"0.5 eV": 26, "0.75 eV": 25, "1 eV": 15, "1.25 eV": 13, "1.5 eV": 13, "2 eV": 12, "3 eV": 12, "5 eV": 9.4}, "colour_CIELAB": {"L*": 71, "a*": -2, "b*": 0, "C*": 2}, "sunlight_absorbed_by_an_opaque_piece_percent": 54, "daylight_through_a_10_nm_film_percent": 32, "width_of_hyperbolic_range_eV": 0.0, "absorption_of_a_small_sphere_in_water_um2_per_um3": {"400 to 700 nm": 15, "700 to 1350 nm": 7.9}, "mean_interband_ε2_from_800_to_2500_nm": 18}, "ground_state": {"method": "r²SCAN", "program": "dft", "energy_above_hull_meV_per_atom": 41, "magnetic_order": "none"}, "notes_on_the_results": {"notes": ["The free electrons' plasma energy is 3.23 eV (4.6 along b, 2.6 at 16° from a and 1.8 at 33° from c). The plasmon is given for light polarised in the direction in which the crystal conducts best. That polarisation's ε₁ first rises through zero at 1.10 eV, but with an ε₂ of 11 that is too damped to count as a plasmon. The lowest zero that is sharp, or has little loss, is the plasmon at 13.46 eV.", "Up to 8 eV, the mean ε₂ of the transitions between bands has a local peak of 11 at 5.2 eV. For light polarised in the direction in which the crystal conducts best, the ε₂ of the transitions between bands is already over 1 at 0.3 eV, the lowest energy that is looked at, so no onset is given. A clear window, in which it stays under 1 just above the plasmon, is looked for only where the plasmon lies under 5 eV.", "At 633 nm, depending on the polarisation, the reflectance runs from 37 to 45%, a contrast of 8 points.", "The absorption of a small sphere of it in water has no strong, clear peak between 0.5 and 5 eV, but rises to 47 μm² per μm³ by 5 eV. The sphere's plasmon needs ε₁ near −3.5 and a small ε₂.", "From 3.91 eV to 5.31 eV, ε₁ is negative for one polarisation and positive for another, and that is the widest of several such stretches. But to count as hyperbolic it has to be larger in size than ε₂ in both, and no such range is 0.05 eV wide. Within that stretch it comes nearest at 5.22 eV, where ε is −1.4 + 9.7i along b and 1.8 + 12i at 39° from c."]}, "run_times": {"this_property": ["r²SCAN single point with independent-particle optics (8 atoms, 288 k-points, 144-point k-mesh for the optics, 118 bands, k·p interpolation between the k-points): 1.7 min on 4 vCPUs (AMD EPYC)."]}}